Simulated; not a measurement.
{"property": "XPS core-level shifts at a defect", "host": "zinc-blende CdTe", "formula": "CdTe", "space_group": "F-43m", "defect": "a vacancy of Cd next to an interstitial H", "symbol": "v_Cd–H_i(-1)", "charge": -1, "series": ["Core-level shifts of the host's atoms around an interstitial guest next to a vacancy of Cd in zinc-blende CdTe"], "method": "Every value is calculated by DFT, and not measured, in the plane-wave PAW program VASP 6.6.1. The cell has 216 sites, on a lattice from r²SCAN in our DFT code, with one mean-value k-point, a cutoff of 320 eV and the PAW files Cd, H and Te_GW. The start is the lowest state of this charge in an earlier search of many sites, shapes and spins, in r²SCAN and HSE06. Its relaxation is in the meta-GGA r²SCAN, as a closed shell. That state's bonds, charges and core levels are used to choose at most three atoms, within 5.5 Å of the defect. On that structure, r²SCAN, the screened hybrid HSE06 and the GGA PBEsol give each one's binding energy as the difference of two total energies (ΔSCF), without and with a whole core hole. Its electron leaves the cell, the valence electrons relax, and the atoms and the other core electrons are held. The hole has no spin, and there is no spin–orbit coupling. Such an energy holds a constant of the PAW file, so only its shift is given, from a reference in the same supercell. Our own code aligns each cell with the perfect one by its far atoms' core levels, and takes out the potential of a charged defect's images, as Kumagai and Oba's point charges (Phys. Rev. B 89, 195205) in the crystal's calculated static permittivity. Bader charges are from critic2, with the smooth valence density summed in the whole density's basins, so they can differ from all-electron ones. The warm-ups start from neutral atoms' density, which in a charged cell draws a harmless warning from VASP's mixer (BRMIX).", "definitions": "A positive shift is to a higher binding energy. It's that between two peaks of one sample, with one Fermi level, in the limit of few defects. A defect that moves the Fermi level also moves all the peaks together, which isn't counted. A charged defect's own potential is counted, with no screening by free carriers or by a nearby defect of the other sign. The initial-state part is from the Kohn–Sham core level in the ground state, and the screening part is the rest, which is negative where the electrons screen the hole better than at the reference. The final state is the one that an SCF with a closed shell reached, and there are no satellites, widths or intensities. Few atoms lie beside a dilute defect, so a shift doesn't show that its peak could be seen. A small v is a vacancy.", "lab_check": "This method missed its lab check, whose mark was a mean miss of 25%. On 36 shifts of a host's atom with one or two known bonds changed, r²SCAN's mean miss was 0.63 eV, or 56% of the measured shifts' mean size (59% in HSE06 and 52% in PBEsol). Of the 34 that were measured at 0.3 eV or more, it gave 33 the right sign and 1 almost no shift, but it gave the smaller shift of Si–H in silicon the wrong sign. All are lines of O, C, Si, Ge or As, so no metal's line was checked, and none was measured at a lone defect in a bulk crystal. They are of the same bond at a surface, at an interface or in a film, where its strain, screening and charge differ. Our shift was too large in 13 of the 14 where our defect was charged (mostly O–H), and too small in 15 of the 22 where it was neutral. On 6 shifts between two forms of a guest, mostly in heavily doped or implanted samples, r²SCAN's mean miss was 2.55 eV (89%), with every sign right. Most of that miss is from two shifts in SiO₂ between forms of opposite charge, which it made about 2.5 times too large.", "known_error": "In our tests in r²SCAN, a cell about twice as large moved 35 shifts at 16 charged defects by a mean 0.02 eV (1.5% of their mean size) and at most 0.08, and 12 shifts at 6 neutral ones by a mean 0.04 eV (6%) and at most 0.15, at a deep defect in silicon. A cutoff of 600 eV with harder PAW files for the light elements moved 20 shifts by a mean 0.01 eV (0.7%). Like atoms' core levels in the perfect cells differ by up to 0.04 eV, and mostly by under 0.01, so a shift of under 0.1 eV means little. Searching 61 defects again, with three times the random moves, found a lower state at 7 of their 183 stable charges (4%).", "notes": ["H has no core level."], "lines": [{"line": "Te 3d", "atom": "Te2", "which": "a Te that is bonded to H, and is on or near a site of its own, 1.7 Å from the nearest part of the defect", "neighbours_in_r²SCAN": "1 H at 1.67 Å and 3 Cd at 2.91 Å", "Bader_charge_in_r²SCAN_e": -0.13, "against": "the line of Te in the perfect crystal", "shift_eV": {"r²SCAN": 0.69, "HSE06": 0.69, "PBEsol": 0.57}, "agreement_between_methods": "The three methods agree on the sign. They span 0.12 eV, or 18% of their mean size.", "parts_in_r²SCAN_eV": {"initial_state": 0.38, "screening": 0.31}, "alignment_and_images_included_in_r²SCAN_eV": -0.2, "reference_sites_in_r²SCAN": [{"neighbours": "4 Cd at 2.84 Å", "Bader_charge_e": -0.6}]}, {"line": "Te 3d", "atom": "Te5", "which": "of the Te at and around the defect, the one with the largest initial-state shift, which is on or near a site of its own, 2.6 Å from the nearest part of the defect", "neighbours_in_r²SCAN": "3 Cd at 2.78 to 2.79 Å", "Bader_charge_in_r²SCAN_e": -0.54, "against": "the line of Te in the perfect crystal", "shift_eV": {"r²SCAN": -0.7, "HSE06": -0.73, "PBEsol": -0.63}, "agreement_between_methods": "The three methods agree on the sign. They span 0.10 eV, or 15% of their mean size.", "parts_in_r²SCAN_eV": {"initial_state": -0.72, "screening": 0.02}, "alignment_and_images_included_in_r²SCAN_eV": -0.2, "reference_sites_in_r²SCAN": [{"neighbours": "4 Cd at 2.84 Å", "Bader_charge_e": -0.6}]}, {"line": "Cd 3d", "atom": "Cd11", "which": "of the Cd at and around the defect, the one with the largest initial-state shift, which is on or near a site of its own, 4.5 Å from the nearest part of the defect", "neighbours_in_r²SCAN": "4 Te at 2.79 to 2.87 Å", "Bader_charge_in_r²SCAN_e": 0.59, "against": "the line of Cd in the perfect crystal", "shift_eV": {"r²SCAN": -0.4, "HSE06": -0.4, "PBEsol": -0.36}, "agreement_between_methods": "The three methods agree on the sign. They span 0.04 eV, or 10% of their mean size.", "parts_in_r²SCAN_eV": {"initial_state": -0.4, "screening": 0.0}, "alignment_and_images_included_in_r²SCAN_eV": -0.2, "reference_sites_in_r²SCAN": [{"neighbours": "4 Te at 2.84 Å", "Bader_charge_e": 0.6}]}], "structure_in_r²SCAN": {"shape": "One H lies between the sites, with 1 Te at 1.67 Å. A 4-fold site of Cd is empty, 1.44 Å from the H.", "largest_force_eV_per_Å": 0.02, "triplet_above_the_closed_shell_at_this_structure_and_k_point_eV": 1.63, "nearest_and_most_shifted_atoms": {"columns": "atom, x, y and z (Å from the defect's middle), Bader charge (e), and initial-state shift (eV; Cd 3d and Te 3d) from its own site in the perfect crystal, or for one of the defect's own atoms from its reference", "rows": ["H1 -0.414 -0.416 0.414 -0.13 –", "Te2 -1.378 -1.377 1.378 -0.13 +0.38", "Te3 -1.073 1.883 -1.881 -0.54 -0.71", "Te4 1.883 1.888 1.078 -0.54 -0.71", "Te5 1.884 -1.077 -1.886 -0.54 -0.72", "Cd6 0.540 -2.925 2.926 +0.59 -0.08", "Cd7 -2.928 -2.926 -0.541 +0.59 -0.08", "Cd8 -2.928 0.543 2.927 +0.59 -0.08", "Cd9 0.328 3.591 -3.589 +0.59 -0.40", "Cd10 3.589 3.593 -0.328 +0.59 -0.40", "Cd11 3.590 0.329 -3.591 +0.59 -0.40", "Cd12 -2.754 0.541 -3.638 +0.58 -0.37", "Cd13 -2.754 3.641 -0.539 +0.58 -0.37", "Cd14 3.639 0.543 2.757 +0.58 -0.37", "Cd15 3.639 -2.755 -0.540 +0.58 -0.37", "Cd16 0.539 3.644 2.758 +0.58 -0.38"]}, "primitive_cell_Å": ["3.2787 -3.2787 0.0000", "-3.2787 0.0000 -3.2787", "3.2787 3.2787 0.0000"], "supercell_matrix": [[-3, -6, -3], [-3, 0, 3], [-3, 0, -3]], "nearest_image_Å": 19.7}, "run_times": ["r²SCAN relaxation in VASP, with core levels and a triplet's single point (216 atoms): 4,336 s on 16 vCPUs (AMD EPYC).", "r²SCAN relaxation of the perfect cell in VASP, with core levels (216 atoms): 1,719 s on 16 vCPUs (AMD EPYC).", "r²SCAN single point in VASP, and its Bader charges in critic2, 2 runs (216 atoms): 1,544 to 2,111 s each on 16 vCPUs (AMD EPYC).", "r²SCAN single points without a core hole and with each, in VASP, from a semilocal warm-up, 3 runs (216 atoms): 1,744 to 4,509 s each on 16 vCPUs (AMD EPYC, Intel Xeon).", "HSE06 single point without a core hole, in VASP, from a semilocal warm-up, 2 runs (216 atoms): 5,432 to 6,363 s each on 16 vCPUs (AMD EPYC, Intel Xeon).", "HSE06 single point with a core hole, in VASP, from a semilocal warm-up, 5 runs (216 atoms): 4,794 to 8,454 s each on 16 vCPUs (AMD EPYC, Intel Xeon).", "PBEsol single points without a core hole and with each, in VASP, from a semilocal warm-up, 3 runs (216 atoms): 1,318 to 2,201 s each on 16 vCPUs (AMD EPYC, Intel Xeon).", "PBEsol single point without a core hole, in VASP, from a semilocal warm-up (216 atoms): 646 s on 16 vCPUs (Intel Xeon)."]}